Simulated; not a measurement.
{"formula": "Fe2Rh", "space_group": "P4/mmm", "property": "relaxed structure and formation energy", "method": {"name": "r²SCAN", "program": "dft", "known_error": "On magnetic metals in our tests, it missed measured formation enthalpies by 0.08 eV per atom and volumes by 2% on average. Its competing phases and elements may have used any of our builds. Put on one zero, their energies agreed within 0.13 meV per atom in nine of ten, but about one magnetic run in fifty ended in another state."}, "notes": ["A learned potential took the relaxation's first steps, and DFT finished it. No distortion of lower symmetry was looked for, except any that an order of spins or orbitals brings, so the crystal may be unstable against one.", "The hull is built from a list of measured and predicted phases of these elements, in the same method. Most of those were relaxed by a learned potential and then loosely by DFT, which in a few left the potential's cell as it was.", "In our tests the cohesive energies of 22 transition metals missed by 0.4 eV per atom on average, and a compound carries its elements' errors in proportion.", "The states at the Fermi level are averaged over about 0.1 eV.", "A label such as Fe1 counts that element's sites, in the structure's order.", "The formation energy is relative to ferromagnetic bcc Fe and fcc Rh.", "r²SCAN puts the magnetic metals Cr, Fe and Co too low in energy beside many of their compounds, so one that has been made can seem unstable, most of all where that element is among its competing phases. In our tests, the formation energies of CoSb, Co₂P, Zr₂Co, HfCo₂, FeGe, FeSi and Cr₃Si lay about 0.1 to 0.2 eV per atom above measured ones, but those of Pt's alloys with Cr or Fe (CrPt₃, FePt, FePt₃ and Fe₃Pt) lay about as far below.", "The calculation leaves out spin–orbit coupling, which is strong on Rh, and can change or remove the moments, and with them the order and any gap.", "r²SCAN can give a metal moments that are too large, or that the real one lacks, and can choose the wrong order."], "values": {"formation_energy_eV_per_atom": -0.194, "energy_above_hull_meV_per_atom": 3, "cohesive_energy_eV_per_atom": 5.12, "band_gap_eV": 0.0, "states_at_fermi_level_per_eV_per_atom": 0.31, "unenhanced_sommerfeld_coefficient_mJ_per_K2_per_mol_of_atoms": 0.74, "density_g_per_cm3": 9.25, "volume_Å3_per_atom": 12.84, "magnetic_order": "ferromagnetic", "kind_of_order_is_decided_in_this_method": true, "net_moment_μB_per_formula_unit": 7.03, "dimensions_of_bonding": 3, "is_polar": false, "nearest_neighbours_Å": {"Fe–Fe": 2.5, "Fe–Rh": 2.57}, "neighbours": {"Fe1": "8 Rh at 2.57 Å and 4 Fe at 2.95 Å", "Fe2": "12 Fe (8 at 2.50 and 4 at 2.95 Å) and 2 Rh at 2.93 Å", "Fe3": "9 Fe (4 at 2.50, 1 at 2.77 and 4 at 2.95 Å) and 4 Rh at 2.59 Å", "Rh": "9 Fe (4 at 2.57, 4 at 2.59 and 1 at 2.93 Å) and 5 Rh (4 at 2.95 and 1 at 3.02 Å)"}, "lowest_mixture_of_other_formulas": [{"formula": "Fe5Rh3", "space_group": "Cmmm", "share_of_atoms": 0.667, "formation_energy_eV_per_atom": -0.212, "structure_is_from": "Alexandria"}, {"formula": "Fe3Rh", "space_group": "P4/mmm", "share_of_atoms": 0.333, "formation_energy_eV_per_atom": -0.165, "structure_is_from": "Alexandria"}], "energy_above_that_mixture_meV_per_atom": 3}, "structure": {"cell": {"a": 2.946, "c": 8.873}, "sites": [["Fe", "1a", 0, 0, 0], ["Fe", "1d", 0.5, 0.5, 0.5], ["Fe", "2g", 0, 0, 0.3438], ["Rh", "2h", 0.5, 0.5, 0.1702]], "relaxed_in": "r²SCAN", "before_relaxation": {"source": "a calculated one from the Alexandria database", "space_group": "P4/mmm", "cell": {"a": 2.951, "c": 8.962}, "sites": [["Fe", "1a", 0, 0, 0], ["Fe", "1d", 0.5, 0.5, 0.5], ["Fe", "2g", 0, 0, 0.3462], ["Rh", "2h", 0.5, 0.5, 0.1723]]}}, "notes_on_the_results": {"notes": ["Another structure of this formula, one from OQMD in space group I4/mmm, lies 1 meV per atom above the crystal, which counts as a tie, and has nearly the same volume."]}, "run_times": {"relaxation_and_ground_state": ["The learned potential PET-OMat, first guess at the structure, which DFT may not use (6 atoms): 8 s on 4 vCPUs (AMD EPYC).", "r²SCAN single point, 18 runs: from 8 s (6 atoms, 128 k-points, spin-polarised) to 47 s (12 atoms, 216 k-points, spin-polarised, light settings) on 4 vCPUs, summing to 6.7 min.", "r²SCAN single point, 2 runs (12 atoms, 200 k-points, spin-polarised, light settings): 4 to 5 s each on 16 vCPUs (AMD EPYC).", "r²SCAN relaxation, 3 runs (spin-polarised): from 6 s (6 atoms, 486 k-points, 6 steps) to 40 s (12 atoms, 320 k-points, 6 steps) on 16 vCPUs, summing to 57 s.", "r²SCAN single point (6 atoms, 392 k-points, spin-polarised, light settings): 6.1 min on 4 vCPUs (Intel Xeon).", "r²SCAN single point with band energies (6 atoms, 1,152 k-points, bands at 256 k-points, spin-polarised): 10 s on 16 vCPUs (AMD EPYC).", "Together these used 72 vCPU-minutes."]}}